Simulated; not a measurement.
{"formula": "CaMg2Bi2", "space_group": "P-3m1", "property": "point defect", "of": {"defect": "Li on Ca's site"}, "method": {"name": "DD-RSH-CAM supercell at one k-point, with the atoms held where r²SCAN+rVV10 left them after a search in PBEsol, and corrected for its size", "program": "VASP 6.6.1, with our DFT code for the band gap and the permittivities, and pydefect 0.10.1 for the correction", "known_error": "Four deep acceptors' levels were 0.4 to 1.2 eV deeper than measured."}, "notes": ["Charges from +1 to −1 were calculated, in a supercell of 50 atoms whose images lie 11.2 Å apart. There, at one mean-value k-point, away from Γ, VASP relaxed six defect structures with PBEsol, and then, with r²SCAN+rVV10, the best at each charge that the defect held. A relaxation stops, often at its first step in the second functional, once it is predicted to gain under 4 meV more in the first or 8 meV in the second, and that gain is counted. One that runs out of steps may have up to 50 meV left. The size correction (after Kumagai and Oba) uses a static permittivity of 16.1 to 18.0 by axis.", "Only the nearest neighbours are listed, so longer bonds may be left out.", "A shallow level's depth isn't the hybrid's own, since the model takes its mass and permittivity from the study in r²SCAN.", "The remaining notes are on the crystal's structure and ground state.", "The ground state's two gaps alone don't show whether spin–orbit coupling has inverted the bands.", "Without spin–orbit coupling, the gap in r²SCAN+rVV10 of a compound of Pb, Bi or Po can be far wider than the real one, as it is in PbTe and Bi₂Te₃.", "With spin–orbit coupling a gap in r²SCAN+rVV10 is usually too narrow, unless the bands are inverted, so it needn't be nearer the real one than the gap without."], "caution": "Some of these results are doubtful; see the notes after them.", "structure": {"cell": {"a": 4.735, "c": 7.652}, "sites": [["Ca", "1a", 0, 0, 0], ["Mg", "2d", "1/3", "2/3", 0.3715], ["Bi", "2d", "1/3", "2/3", 0.7591]], "relaxed_in": "r²SCAN+rVV10", "starting_structure": "a measured one from the Crystallography Open Database"}, "values": {"host_band_gap_eV": 1.2, "stable_charges": [0, -1], "transition_levels": [{"charges": "0/-1", "above_valence_band_eV": 0.01, "below_conduction_band_eV": 1.19, "kind": "shallow acceptor"}]}, "ground_state": {"method": "r²SCAN+rVV10", "program": "our DFT code", "energy_above_hull_meV_per_atom": 0, "magnetic_order": "none"}, "notes_on_the_results": {"notes": ["VASP then ran DD-RSH-CAM on two of the defect's structures and on the perfect cell, with the atoms held. Those are the states that were stable in r²SCAN or might become so, and the hybrid hasn't tested any other charge. The valence-band top is the perfect cell's highest level, moved by r²SCAN's step from its k-point to the true top, and the gap of 1.2 eV is DD-RSH-CAM's by our DFT code. These values leave out spin–orbit coupling, which narrows the ground state's gap by 0.58 eV. DD-RSH-CAM's share of exact exchange falls from 100% at short range to 9% at long range, which is the inverse of the crystal's electronic permittivity, and is half way between at 0.4 Å.", "As the Fermi level rises through the gap, the defect's charge goes from 0 to −1. (0/−1) is shallow: no deeper state of its hole was found, and a hydrogen-like model with a calculated band mass of 0.29 free-electron masses binds it by roughly 0.014 eV. No positive state was found to be stable in the gap.", "Counting from the valence-band top, the study from r²SCAN+rVV10's energies, in HSE06's gap of 1.1 eV, has (0/−1) shallow, about 0.014 eV from the valence-band top by a hydrogen-like model.", "At a charge of −1, it has 6 Bi at 3.23 to 3.27 Å and 6 Mg at 3.90 to 3.93 Å, where Ca had 6 Bi at 3.30 Å and 6 Mg at 3.94 Å.", "In DD-RSH-CAM some of the charge is in a band at a charge of 0, so that state is left out.", "These further numbers aren't settled. A state at a charge of 0 isn't counted, since some of the charge is in a band. If it is counted, then by DD-RSH-CAM's own states, at 0 and −1, (0/−1) lies 0.02 eV above the valence-band top. The energy of so spread a hole depends on the cell. At its one k-point, the perfect crystal's highest filled level lies 0.26 eV below the valence-band top, and the hole gains up to 0.15 eV by exchange with itself."]}, "run_times": {"this_property": ["Our DFT code, r²SCAN DFPT permittivity and Born charges with their ground state (5 atoms, 196 k-points, further k-points of its own for the field's response): 2.6 min on 16 vCPUs (Intel Xeon).", "Our DFT code, RPA@r²SCAN dielectric matrix at one q-point with its ground state (5 atoms, 4 k-points, 1,334 empty bands, 150 eV screening cutoff): 9 s on 16 vCPUs (Intel Xeon).", "Our DFT code, DD-RSH-CAM single point (5 atoms, 144 k-points): 50 s on 16 vCPUs (Intel Xeon).", "Our DFT code, r²SCAN single point, 2 runs (5 atoms): 6 s (75 k-points) and 9 s (288 k-points) on 4 vCPUs (Intel Xeon).", "Our DFT code, r²SCAN single point with band energies, 3 runs (5 atoms): from 6 s (75 k-points, bands at 25 k-points) to 10 s (75 k-points, bands at 68 k-points) on 4 vCPUs, summing to 22 s.", "Our DFT code, HSE06 single point (5 atoms, 144 k-points): 21 s on 16 vCPUs (AMD EPYC).", "Our DFT code, r²SCAN DFPT Γ-point phonons, permittivity and Born charges with their ground state (5 atoms, 196 k-points, further k-points of its own for the field's response): 39 s on 16 vCPUs (AMD EPYC).", "pydefect, finite-size charge corrections, 6 runs: 2 to 4 s each on 4 vCPUs (Intel Xeon), summing to 17 s.", "Its runs, timed or not, include those on the perfect crystal, and the semilocal search for the defect's structures."]}}